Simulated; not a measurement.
{"formula": "BaCa2Pt7B2", "space_group": "R-3m", "property": "plasma frequency and Fermi velocity", "method": {"name": "r²SCAN", "program": "The DFT code and BoltzTraP2 26.3.1", "known_error": "In our tests on 28 metals, its plasma frequencies missed the measured ones by 13% in the median and were mostly too high, most of all in the magnets Fe and FeSn, at 1.7 and 2.6 times the measured."}, "notes": ["BoltzTraP2 interpolated the bands from 826 irreducible k-points. The sums over the Fermi surface are at 300 K, without spin–orbit coupling. The plasma frequency is Drude's, unscreened. All electrons are taken to have one mean free path λ, which isn't calculated. Correlations that make electrons heavier are left out."], "values": {"plasma_frequency_eV": 3.09, "rms_fermi_velocity_1e5_m_per_s": 5.24, "resistivity_times_mean_free_path_1e-16_ohm_m2": 28.6, "lowest_plasma_frequency_eV": 2.7, "highest_plasma_frequency_eV": 3.75, "resistivity_times_mean_free_path_along_best_axis_1e-16_ohm_m2": 21.1, "resistivity_times_mean_free_path_along_worst_axis_1e-16_ohm_m2": 34.6}, "structure": {"cell": {"a": 5.604, "c": 22.762}, "sites": [["Ba", "3a", 0, 0, 0], ["Ca", "6c", 0, 0, 0.1468], ["Pt", "3b", 0, 0, 0.5], ["Pt", "18h", 0.1653, 0.8347, 0.4], ["B", "6c", 0, 0, 0.3306]], "relaxed_in": "r²SCAN", "starting_structure": "a calculated one from the Open Quantum Materials Database"}, "ground_state": {"method": "r²SCAN", "program": "dft", "energy_above_hull_meV_per_atom": 72, "magnetic_order": "none"}, "notes_on_the_results": {"notes": ["The plasma frequency is 2.70 eV in the ab plane and 3.75 along c, with a root mean square of 3.09. On their own k-mesh, these sums have 0.23 states per eV and atom at the Fermi level.", "The resistivity times λ is 34.6 × 10⁻¹⁶ Ω m² in the ab plane and 21.1 along c, with a harmonic mean of 28.6."]}, "run_times": {"this_property": ["r²SCAN single point with band energies (12 atoms, 245 k-points, bands at 48 k-points): 33 s on 4 vCPUs (Intel Xeon).", "r²SCAN single point with band energies, 6 runs (12 atoms, 245 k-points): from 16 s (bands at 132 k-points) to 74 s (bands at 320 k-points) on 16 vCPUs (Intel Xeon), summing to 3.8 min.", "BoltzTraP2, band interpolation and Boltzmann transport, 4 runs (12 atoms): from 4 s (8 bands, 48 irreducible k-points) to 8 s (7 bands, 826 irreducible k-points) on 4 vCPUs (AMD EPYC), summing to 23 s.", "Together these used 65 vCPU-minutes."]}}